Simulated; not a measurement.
{"formula": "Ba2MgAl2As4", "space_group": "C2/m", "property": "surface energy and band edges", "of": {"face": "(1 0 0)", "termination": "As, with Al at 0.66 Å beneath it as cut"}, "method": {"name": "r²SCAN+rVV10 on a slab, with HSE06 for the band edges that are marked so", "program": "dft", "known_error": "In our tests on ten faces, ionisation energies were on average 0.4 eV off in HSE06 and 0.8 in r²SCAN, and up to 1.1 and 1.7 too low (MgO), and seven faces' affinities 0.3 and 0.4 eV off on average, and up to 0.9 and 1.2; the surface energy is untested."}, "notes": ["The cut breaks 13.1 Ba–As (3.41 Å) and 6.5 Al–As (2.59 Å) bonds per nm², for the two new faces together.", "The slab is bare and stoichiometric. A learned potential (PET-OMat) chose its cut and starting positions, from which r²SCAN+rVV10 relaxed it, with its middle held. A reconstruction may have been missed."], "caution": "Some of these results are doubtful; see the notes after them.", "values": {"surface_energy_J_per_m2": 0.84, "ionisation_energy_eV": 4.26, "electron_affinity_eV": 3.67, "ionisation_energy_hse06_eV": 4.39, "electron_affinity_hse06_eV": 3.55, "gap_at_face_eV": 0.59, "tensile_surface_stress_averaged_over_directions_N_per_m": 0.1, "outer_atoms_move_out_from_slab_middle_A": {"As": {"least": -0.21, "greatest": -0.08}}}, "structure": {"cell": {"a": 15.778, "b": 4.043, "c": 7.562, "beta": 108.73}, "sites": [["Ba", "4i", 0.1215, 0, 0.5399], ["Mg", "2a", 0, 0, 0], ["Al", "4i", 0.3308, 0, 0.0161], ["As", "4i", 0.2133, 0, 0.1894], ["As", "4i", 0.4796, 0, 0.2329]], "relaxed_in": "r²SCAN+rVV10", "starting_structure": "a calculated one from the Alexandria database", "slab": {"atoms": 54, "thickness_A": 22.4, "surface_cell": {"a": 8.09, "b": 8.57, "gamma": 61.9}}}, "ground_state": {"method": "r²SCAN+rVV10", "program": "dft", "energy_above_hull_meV_per_atom": 47, "magnetic_order": "none"}, "notes_on_the_results": {"notes": ["Relaxing doubles the face's cell.", "It moves Ba atoms by up to 1.6 Å, so the values are of a face that has rearranged, and may no longer end as it was cut.", "The remaining notes are on the crystal's structure and ground state.", "At its size, the gap in r²SCAN+rVV10 is typically 20 to 40% too narrow, by our tests, and can be under half the real one."]}, "run_times": {"this_property": ["The learned potential PET-OMat, first guess at the structure, which DFT may not use (9 atoms): 7 s on 4 vCPUs (Intel Xeon).", "The learned potential PET-OMat, screening and relaxations of candidate slabs, 3 runs (at most 128 atoms): from 37 s (1 face) to 3.9 min (14 faces) on 16 vCPUs, summing to 5.4 min.", "r²SCAN+rVV10 relaxation in a fixed cell, 6 runs (cell with vacuum): from 16 s (18 atoms, 18 k-points, 6 steps) to 45 s (54 atoms, 9 k-points, 4 steps) on 16 vCPUs (AMD EPYC), summing to 2.8 min.", "r²SCAN+rVV10 single point, 10 runs: from 9 s (18 atoms, 80 k-points) to 66 s (54 atoms, 16 k-points, cell with vacuum) on 16 vCPUs, summing to 4.1 min.", "r²SCAN+rVV10 single point, 2 runs: 20 s (9 atoms, 140 k-points) and 46 s (18 atoms, 8 k-points, cell with vacuum) on 4 vCPUs (Intel Xeon).", "r²SCAN+rVV10 single point with band energies, 3 runs (cell with vacuum): from 41 s (27 atoms, 28 k-points, bands at 32 k-points) to 86 s (54 atoms, 16 k-points, bands at 20 k-points) on 16 vCPUs (AMD EPYC), summing to 3.5 min.", "r²SCAN+rVV10 single point with band energies (9 atoms, 80 k-points, bands at 1 k-point): 9 s on 4 vCPUs (Intel Xeon).", "HSE06 single point with band energies (9 atoms, 80 k-points, bands at 5 k-points): 24 s on 16 vCPUs (AMD EPYC).", "HSE06 single point, 3 runs (cell with vacuum): from 28 s (18 atoms, 8 k-points) to 61 s (36 atoms, 4 k-points) on 16 vCPUs (AMD EPYC), summing to 2.4 min.", "Together these used 5.0 vCPU-hours.", "These runs were for 3 cuts of its faces together."]}}